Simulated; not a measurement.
{"formula": "SnS2", "space_group": "R-3m", "property": "dielectric response", "method": {"name": "r²SCAN perturbation theory for the field, and r²SCAN+rVV10 finite displacements for the vibrations, at 0 K", "program": "dft", "known_error": "In our tests against measurements, in r²SCAN, electronic permittivities of main-group and closed-shell compounds were typically 4% too high (65 crystals), and static ones under 20 were 4% off (85, mostly measured at room temperature)."}, "notes": ["The indices and the reflectance, at normal incidence, hold well below the gap and above the vibrations, and the polarisability is by Clausius and Mossotti's relation. A single permittivity is a mean over directions, and the single index and the reflectance follow from the mean electronic permittivity. The principal indices are listed lowest first, and the birefringence is their spread.", "Tensors have x along a and y in the plane of a and b, and a Born tensor is that of the atom at its site's listed position, with a row for each direction of the field.", "The listed frequencies are harmonic, at Γ and transverse, with each degenerate set given once. Stability away from Γ wasn't calculated.", "The values leave out spin–orbit coupling.", "The remaining notes are on the crystal's structure and ground state.", "A crystal with this formula and space group has been made, but this one began from another, predicted structure, and needn't have the same arrangement of atoms.", "The gap in r²SCAN+rVV10 is typically 20 to 30% too narrow, by our tests."], "structure": {"cell": {"a": 3.651, "c": 20.068}, "sites": [["Sn", "3a", 0, 0, 0], ["S", "6c", 0, 0, 0.4065]], "relaxed_in": "r²SCAN+rVV10", "starting_structure": "a calculated one from the Open Quantum Materials Database"}, "values": {"static_permittivity": 11.1, "electronic_permittivity": 5.57, "ionic_permittivity": 5.51, "refractive_index": 2.36, "principal_refractive_indices": [1.868, 2.57, 2.57], "birefringence": 0.702, "reflectance_below_the_gap": 0.164, "electronic_polarisability_Å3_per_formula_unit": 11.1, "static_permittivity_tensor": [[14.8, 0, 0], [0, 14.8, 0], [0, 0, 3.69]], "electronic_permittivity_tensor": [[6.6, 0, 0], [0, 6.6, 0], [0, 0, 3.49]], "born_charges_e": [{"site": "Sn", "mean": 3.64, "tensor": [[4.83, 0, 0], [0, 4.83, 0], [0, 0, 1.26]]}, {"site": "S", "mean": -1.82, "tensor": [[-2.42, 0, 0], [0, -2.42, 0], [0, 0, -0.63]]}], "infrared_active_frequencies_cm-1": [209, 352], "permittivity_that_each_adds": [5.45, 0.07], "other_optical_frequencies_cm-1": [198, 317], "highest_polar_longitudinal_frequency_cm-1": 362}, "measured": ["Measured on SnS2 (P-3m1): electronic permittivity 5.7 (along c, infrared reflectivity).", "Measured on SnS2 (P-3m1): electronic permittivity 5.7 (along c).", "Measured on SnS2 (P-3m1): electronic permittivity 7.6 (in the basal plane).", "Measured on SnS2 (P-3m1): highest zone-centre phonon 339 cm⁻¹ (single crystal, room-temperature far-infrared reflectivity).", "Measured on SnS2 (P-3m1): refractive index 2.16 (at 589 nm, least principal value).", "Measured on SnS2 (P-3m1): refractive index 2.16 (along c).", "Measured on SnS2 (P-3m1): refractive index 2.85 (in the basal plane).", "Measured on SnS2 (CdI2 type, P-3m1): size of the birefringence 0.69 (single crystal, at 690 nm).", "Measured on SnS2 (P-3m1): static permittivity 17.8 (in the basal plane).", "Measured on SnS2 (P-3m1): static permittivity 6.2 (along c, infrared reflectivity).", "Measured on SnS2 (P-3m1): static permittivity 17.8 (in the basal plane, infrared reflectivity)."], "ground_state": {"method": "r²SCAN+rVV10", "program": "dft", "energy_above_hull_meV_per_atom": 26, "magnetic_order": "none"}, "notes_on_the_results": {"notes": ["Of the 5.51 that the ions add to the mean permittivity, 5.45 comes from the vibration at 209 cm⁻¹ (kinetic energy 65% S and 35% Sn). The polar vibrations' mean frequency, weighted by what each adds and taken over inverse squares, is 210 cm⁻¹.", "The lowest optical vibration's kinetic energy is 100% S, and the highest one's 65% S and 35% Sn.", "The structure's symmetry forbids piezoelectricity.", "The remaining notes are on the crystal's structure and ground state.", "The crystal lies 26 meV per atom above another structure of this formula, a measured one (COD 7038079) in space group P-3m1."]}, "run_times": {"this_property": ["r²SCAN+rVV10 finite-difference Γ-point phonons with their ground state (3 atoms, 242 k-points): 27 s on 4 vCPUs (Intel Xeon).", "r²SCAN DFPT permittivity and Born charges with their ground state (3 atoms, 242 k-points, 512-point k-mesh for the density and further k-points of its own for the field's response): 20 s on 4 vCPUs (AMD EPYC).", "Together these used 3.1 vCPU-minutes."]}}